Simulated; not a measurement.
{"material": "amorphous SiO₂/largely crystalline HfO₂ with an oxide layer of 75% Ba and 25% Mg", "family": "dipole layers between amorphous silica and largely crystalline hafnia", "design": {"dopant": "Ba", "codopant": "Mg", "share": 25}, "added_cations_1e14_per_cm2": {"Ba": 5.44, "Mg": 1.81}, "method": "Learned potentials made this structure. NEP89 quenched the two films, and PET-MAD relaxed them, and then, with every mass set to 25 u, melted the middle of the stack at 5000 K, held it at 3200 K for 4.5 ps, cooled it to 1400 K in 9 ps and then to 100 K, and relaxed it. r²SCAN at 500 eV (PAW, Γ point, dipole correction) then relaxed it for up to 12 steps, towards 0.12 eV/Å. Atoms tagged 0 stayed where the potentials put them, and those tagged 2 moved as one body. The undoped stacks' and crystalline oxides' values were calculated beforehand in the DFT code, with the same PAW files. A threshold shift is the vacuum step of a blank, which is the same stack with a layer of HfO₂, less this stack's.", "check_against_measurements": "This method missed its check: for six elements, differences between mean shifts were 0.32 V off, where 0.25 was allowed and predicting no change gives 0.44. That supports a large change's direction, and not its size. The other quantities are unchecked. No measured shift was compared for Ba.", "limits": "There is no silicon channel, gate metal or fixed charge, and the layer was put at the interface by hand. The potentials have no explicit long-range electrostatics. PET-MAD's energies favour large dipoles more than r²SCAN's do, so it probably exaggerates differences between layers. The slab's free faces can set its gap. The melt's height is fixed by an assumed volume for each oxide, which the added thickness mostly repeats.", "note": "This is one small glass. Its step scatters from glass to glass by 0.6 to 1.2 V, depending on the layer, so only the mean of many is a prediction. A state's shares are as the DFT code divides it among the atoms, and another division would give other shares.", "zero_of_the_shifts": "The blank only adds HfO₂ to HfO₂, which should shift nothing, yet its vacuum step lies 0.26 ± 0.05 V from that of the stack with no layer, for an unknown cause. So the zero of these shifts is unsure by about that much, and those from the blank were mostly more negative than the measured ones.", "threshold_shift_of_all_cells_V": {"mean": -1.314, "standard_error": 0.082, "cells": 126, "mean_from_the_stack_with_no_layer": -1.048}, "r2SCAN": {"vacuum_step_hafnia_less_silica_eV": -0.126, "slab_gap_eV": 3.824, "highest_filled_state_shares": {"O": 0.95, "Si": 0.02, "Hf": 0.01, "Ba": 0.02, "Mg": 0.0}, "lowest_empty_state_shares": {"O": 0.41, "Si": 0.0, "Hf": 0.59, "Ba": 0.0, "Mg": 0.0}, "threshold_shift_V": -1.5, "largest_force_left_eV_per_angstrom": 0.083, "dopants": {"Ba": {"effective_coordination_number": 6.2, "oxygen_bond_angstrom": 2.765, "share_of_its_oxygens_on_Si": 0.65, "share_of_its_oxygens_on_Hf": 0.53}, "Mg": {"effective_coordination_number": 3.74, "oxygen_bond_angstrom": 1.962, "share_of_its_oxygens_on_Si": 0.88, "share_of_its_oxygens_on_Hf": 0.25}}, "Si_O_Si_bridges": 40, "oxygens_on_one_Si": 16, "O_O_bonds": 0}, "structure_from_the_learned_potentials": {"cell_angstrom": [10.5, 10.5, 29.0], "elements": "O Si O O O O O O O O O O O Si Si Si O O Si Si O O O O Si Si O Si Si O Si O Si O O O O Si O Si Si O O O Si O O O O O Si O O O O O O O Si O Si O Si O O Si Si Si Si O O O O Hf O O O Hf O O O Hf O O Hf O O Hf Hf O O Hf O O O O Hf O O O O Hf Hf O Hf O Hf Hf O Hf O O O Hf O O Hf O O Hf O O O Hf Hf O Hf O O O O Hf Hf O O Hf O O O O O Hf O O Ba Ba Ba O Ba O O O O Ba O O Mg O Ba Mg", "tags": "1001100011101111001100100000111001101100011111010110100111100001110011001211212221112211222111111221212222212112122211212211211122122112211122211111111111111111", "positions_angstrom": [[7.258, 9.551, 11.45], [8.002, 7.991, 5.962], [7.133, 3.147, 7.333], [7.931, 6.539, 9.369], [3.577, 6.086, 10.886], [8.863, 3.274, 5.426], [6.727, 7.056, 5.576], [1.797, 2.548, 8.412], [8.703, 7.625, 12.437], [4.761, 4.108, 12.412], [1.203, 6.803, 14.822], [3.029, 1.208, 6.498], [9.89, 9.938, 12.028], [5.806, 10.158, 11.872], [0.65, 4.662, 10.985], [1.903, 8.02, 15.6], [7.755, 9.486, 5.301], [6.931, 1.698, 5.076], [6.058, 4.862, 11.949], [9.228, 2.043, 16.193], [6.109, 5.636, 7.708], [7.339, 0.576, 7.437], [10.274, 3.878, 9.815], [2.779, 5.827, 8.314], [5.842, 5.8, 6.121], [6.678, 1.872, 8.204], [9.803, 2.257, 7.881], [6.895, 0.259, 5.878], [4.329, 8.826, 9.382], [8.42, 5.737, 14.433], [7.735, 6.921, 13.541], [10.271, 7.116, 8.093], [10.006, 3.238, 6.563], [9.536, 2.423, 17.811], [7.315, 3.729, 12.04], [5.298, 10.439, 5.88], [6.025, 5.176, 10.304], [7.334, 2.207, 11.381], [10.113, 4.796, 7.008], [2.876, 5.554, 6.714], [8.895, 7.682, 8.752], [7.069, 2.164, 9.743], [8.802, 1.769, 11.862], [4.758, 9.795, 10.618], [8.753, 8.929, 11.491], [0.772, 1.427, 12.96], [8.03, 8.326, 7.547], [2.838, 8.18, 9.617], [1.516, 6.285, 6.129], [5.128, 9.632, 13.194], [10.278, 1.009, 11.806], [4.183, 9.732, 8.046], [6.101, 1.291, 11.916], [0.881, 2.665, 5.913], [4.234, 6.1, 5.991], [9.222, 8.675, 9.955], [7.588, 1.945, 16.174], [1.046, 6.16, 10.349], [2.538, 6.551, 9.799], [3.01, 3.944, 6.521], [10.464, 6.344, 6.67], [6.355, 4.455, 5.306], [4.367, 0.51, 7.084], [10.437, 4.753, 12.397], [0.282, 1.274, 10.25], [6.35, 6.295, 9.177], [2.219, 2.569, 6.832], [7.271, 3.165, 5.72], [0.288, 2.486, 9.181], [5.462, 7.662, 9.232], [9.401, 7.14, 5.663], [5.075, 1.674, 7.986], [3.102, 4.656, 16.446], [9.207, 10.118, 23.496], [2.504, 6.111, 18.584], [0.428, 7.481, 20.144], [5.707, 8.654, 22.102], [9.176, 6.432, 19.712], [2.207, 0.877, 21.916], [2.208, 3.403, 22.104], [7.458, 0.912, 23.871], [5.687, 8.201, 19.185], [1.935, 3.703, 11.125], [7.226, 7.875, 14.739], [7.456, 7.536, 22.392], [3.955, 6.162, 23.863], [3.963, 4.526, 20.491], [3.295, 2.656, 16.923], [2.207, 10.12, 23.497], [3.958, 8.97, 23.923], [9.205, 0.872, 21.913], [5.661, 1.389, 19.583], [2.186, 3.181, 18.705], [1.531, 10.046, 19.202], [6.215, 10.132, 19.027], [1.94, 9.421, 14.797], [6.472, 3.54, 16.686], [3.957, 0.912, 23.867], [2.207, 8.653, 22.105], [9.9, 0.59, 15.961], [5.708, 6.129, 21.911], [4.103, 6.279, 17.003], [3.957, 2.287, 22.396], [9.207, 3.398, 22.107], [5.707, 4.871, 23.492], [7.454, 3.722, 23.922], [3.956, 7.538, 22.394], [9.232, 3.129, 19.619], [7.456, 8.97, 23.919], [2.287, 8.174, 19.06], [3.991, 8.3, 17.924], [0.458, 3.719, 23.922], [7.915, 4.748, 19.916], [5.708, 10.121, 23.496], [9.209, 8.649, 22.104], [0.454, 6.16, 23.872], [2.225, 1.314, 19.675], [3.968, 1.91, 20.448], [9.21, 6.122, 21.911], [2.12, 4.796, 19.961], [2.201, 6.126, 21.913], [3.958, 3.721, 23.922], [0.411, 2.172, 20.312], [7.521, 6.581, 16.387], [0.456, 7.532, 22.397], [9.742, 3.158, 15.14], [5.838, 4.839, 20.074], [8.061, 4.714, 16.995], [0.458, 8.969, 23.924], [7.456, 6.163, 23.863], [3.548, 7.532, 15.519], [2.207, 4.87, 23.495], [7.456, 2.285, 22.397], [5.414, 6.113, 18.708], [5.761, 5.471, 16.113], [0.457, 2.284, 22.396], [5.707, 3.404, 22.102], [4.951, 2.532, 15.857], [7.48, 2.141, 20.239], [3.81, 1.084, 18.183], [5.71, 0.878, 21.915], [9.207, 4.869, 23.496], [0.455, 0.91, 23.868], [6.535, 8.038, 17.331], [9.598, 9.668, 18.058], [3.202, 7.882, 12.806], [0.324, 5.178, 16.604], [2.094, 1.98, 15.625], [5.212, 9.889, 15.831], [7.442, 7.504, 20.218], [10.484, 4.79, 19.543], [5.75, 3.253, 18.559], [9.066, 7.027, 17.795], [3.967, 3.502, 9.957], [1.366, 8.147, 17.156], [3.932, 7.908, 20.336], [9.1, 4.095, 13.545], [6.495, 6.231, 12.69], [2.447, 3.707, 13.631], [0.985, 0.616, 14.768]]}, "structure_after_r2SCAN": {"cell_angstrom": [10.5, 10.5, 29.0], "elements": "O Si O O O O O O O O O O O Si Si Si O O Si Si O O O O Si Si O Si Si O Si O Si O O O O Si O Si Si O O O Si O O O O O Si O O O O O O O Si O Si O Si O O Si Si Si Si O O O O Hf O O O Hf O O O Hf O O Hf O O Hf Hf O O Hf O O O O Hf O O O O Hf Hf O Hf O Hf Hf O Hf O O O Hf O O Hf O O Hf O O O Hf Hf O Hf O O O O Hf Hf O O Hf O O O O O Hf O O Ba Ba Ba O Ba O O O O Ba O O Mg O Ba Mg", "tags": "1001100011101111001100100000111001101100011111010110100111100001110011001211212221112211222111111221212222212112122211212211211122122112211122211111111111111111", "positions_angstrom": [[7.25, 9.539, 11.436], [8.002, 7.991, 5.962], [7.133, 3.147, 7.333], [7.932, 6.545, 9.377], [3.583, 6.075, 10.875], [8.863, 3.274, 5.426], [6.727, 7.056, 5.576], [1.797, 2.548, 8.412], [8.74, 7.594, 12.345], [4.752, 4.105, 12.367], [1.106, 6.712, 14.672], [3.029, 1.208, 6.498], [9.857, 9.965, 12.012], [5.808, 10.163, 11.857], [0.625, 4.681, 10.933], [1.802, 7.941, 15.428], [7.755, 9.486, 5.301], [6.931, 1.698, 5.076], [6.036, 4.875, 11.903], [9.103, 1.931, 16.028], [6.109, 5.636, 7.708], [7.339, 0.576, 7.437], [10.253, 3.908, 9.757], [2.779, 5.827, 8.314], [5.842, 5.8, 6.121], [6.678, 1.872, 8.204], [9.803, 2.257, 7.881], [6.895, 0.259, 5.878], [4.339, 8.826, 9.376], [8.379, 5.668, 14.3], [7.755, 6.898, 13.438], [10.271, 7.116, 8.093], [10.006, 3.238, 6.563], [9.462, 2.298, 17.628], [7.295, 3.742, 12.009], [5.298, 10.439, 5.88], [6.009, 5.153, 10.258], [7.325, 2.218, 11.366], [10.113, 4.796, 7.008], [2.876, 5.554, 6.714], [8.895, 7.682, 8.752], [7.076, 2.168, 9.732], [8.8, 1.816, 11.851], [4.767, 9.811, 10.595], [8.752, 8.935, 11.459], [0.795, 1.446, 12.872], [8.03, 8.326, 7.547], [2.854, 8.175, 9.615], [1.516, 6.285, 6.129], [5.108, 9.652, 13.168], [10.258, 1.024, 11.767], [4.183, 9.732, 8.046], [6.105, 1.292, 11.894], [0.881, 2.665, 5.913], [4.234, 6.1, 5.991], [9.221, 8.712, 9.92], [7.464, 1.844, 16.041], [1.045, 6.18, 10.328], [2.544, 6.546, 9.795], [3.01, 3.944, 6.521], [10.464, 6.344, 6.67], [6.355, 4.455, 5.306], [4.367, 0.51, 7.084], [10.404, 4.735, 12.335], [0.243, 1.274, 10.209], [6.352, 6.295, 9.17], [2.219, 2.569, 6.832], [7.271, 3.165, 5.72], [0.288, 2.504, 9.17], [5.473, 7.667, 9.223], [9.401, 7.14, 5.663], [5.075, 1.674, 7.986], [3.03, 4.604, 16.264], [9.158, 10.048, 23.28], [2.461, 6.048, 18.396], [0.385, 7.397, 19.939], [5.658, 8.584, 21.887], [9.129, 6.343, 19.515], [2.158, 0.807, 21.7], [2.159, 3.332, 21.889], [7.409, 0.841, 23.656], [5.642, 8.128, 19.014], [1.908, 3.717, 11.038], [7.276, 7.864, 14.627], [7.407, 7.466, 22.177], [3.906, 6.092, 23.648], [3.91, 4.445, 20.298], [3.229, 2.599, 16.756], [2.159, 10.049, 23.282], [3.909, 8.9, 23.708], [9.156, 0.801, 21.697], [5.607, 1.325, 19.385], [2.144, 3.125, 18.526], [1.481, 9.98, 19.001], [6.131, 10.064, 18.826], [1.803, 9.346, 14.626], [6.376, 3.484, 16.478], [3.908, 0.842, 23.652], [2.158, 8.582, 21.89], [9.76, 0.478, 15.759], [5.659, 6.058, 21.695], [4.035, 6.229, 16.814], [3.908, 2.217, 22.181], [9.158, 3.327, 21.892], [5.658, 4.801, 23.277], [7.405, 3.651, 23.707], [3.907, 7.468, 22.179], [9.174, 3.051, 19.422], [7.407, 8.9, 23.704], [2.236, 8.114, 18.872], [3.947, 8.236, 17.731], [0.41, 3.648, 23.707], [7.86, 4.67, 19.733], [5.659, 10.05, 23.28], [9.16, 8.579, 21.889], [0.406, 6.09, 23.657], [2.168, 1.25, 19.475], [3.914, 1.837, 20.234], [9.162, 6.051, 21.696], [2.069, 4.746, 19.775], [2.152, 6.056, 21.698], [3.909, 3.651, 23.706], [0.361, 2.107, 20.102], [7.47, 6.514, 16.238], [0.408, 7.462, 22.182], [9.616, 3.047, 14.98], [5.783, 4.767, 19.868], [7.979, 4.619, 16.834], [0.409, 8.898, 23.708], [7.408, 6.092, 23.648], [3.448, 7.479, 15.334], [2.158, 4.8, 23.28], [7.407, 2.214, 22.182], [5.355, 6.047, 18.512], [5.696, 5.436, 15.92], [0.409, 2.214, 22.181], [5.658, 3.334, 21.886], [4.849, 2.498, 15.627], [7.419, 2.074, 20.024], [3.76, 1.008, 17.967], [5.661, 0.808, 21.7], [9.158, 4.799, 23.28], [0.406, 0.839, 23.652], [6.503, 7.976, 17.177], [9.552, 9.575, 17.879], [3.179, 7.961, 12.717], [0.24, 5.046, 16.436], [1.955, 1.958, 15.522], [5.197, 9.894, 15.803], [7.4, 7.432, 20.007], [10.426, 4.706, 19.31], [5.669, 3.195, 18.35], [9.036, 6.934, 17.599], [3.968, 3.465, 9.958], [1.307, 8.083, 16.989], [3.882, 7.846, 20.135], [9.027, 4.017, 13.407], [6.483, 6.266, 12.583], [2.385, 3.759, 13.579], [0.9, 0.567, 14.655]]}, "run_times": ["melt and quench of 2 cells with the learned potential PET-MAD, 64 runs (160 atoms): 1,938 to 5,224 s each on 4 vCPUs (AMD EPYC, Intel Xeon).", "r²SCAN relaxation, 127 runs (160 atoms): 118 to 1,087 s each on 16 vCPUs (AMD EPYC, Intel Xeon).", "HSE06 single point, 4 runs (160 atoms): 480 to 941 s each on 16 vCPUs (AMD EPYC, Intel Xeon)."]}